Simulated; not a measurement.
{"formula": "Ag4SnP10", "space_group": "R3m", "property": "surface energy and work function", "of": {"face": "(1 0 -1 4)", "terminations": ["3 P, with Sn at 0.46 Å beneath it as cut", "3 P, with Ag at 0.25 Å beneath it as cut"]}, "method": {"name": "r²SCAN on a slab", "program": "dft", "known_error": "In our r²SCAN tests, work functions were 0.2 eV too low on average and up to 0.7 (37 faces of 16 crystals), and five elements' mean surface energies within 21% of measurement; compounds' are untested."}, "notes": ["The surface stress is rough: in our test on one face of a metal, it went from 0.8 to 1.9 N/m with the mesh and the thickness.", "The cut parts a slightly buckled plane of atoms, and a face that ends in the whole plane can have very different values.", "The cut breaks 8.8 Ag–P (2.45 to 2.53 Å) and 1.3 Sn–P (2.73 Å) bonds per nm², for the two new faces together.", "The slab's two sides differ, so its energy and stress are their means, and any pair of numbers is in the order of the terminations.", "The slab is bare and stoichiometric. A learned potential (PET-OMat) chose its cut and starting positions, from which r²SCAN relaxed it, with its middle held. A reconstruction may have been missed, and no other thickness was tried.", "The values leave out spin–orbit coupling."], "values": {"mean_surface_energy_J_per_m2": 0.62, "work_function_eV": [4.69, 5.12], "mean_tensile_surface_stress_averaged_over_directions_N_per_m": -0.4, "outer_atoms_move_out_from_slab_middle_A": [{"P": 0.07}, {"P": 0.13}]}, "structure": {"cell": {"a": 7.491, "c": 18.731}, "sites": [["Ag", "3a", 0, 0, 0], ["Ag", "9b", 0.1359, 0.8641, 0.463], ["Sn", "3a", 0, 0, 0.5859], ["P", "3a", 0, 0, 0.1308], ["P", "9b", 0.1544, 0.8456, 0.329], ["P", "9b", 0.1745, 0.8255, 0.8341], ["P", "9b", 0.1746, 0.8254, 0.9504]], "relaxed_in": "r²SCAN", "starting_structure": "a calculated one, made by putting other elements into a structure from the Materials Project or the Crystallography Open Database and relaxing it with the learned potential PET-OMat", "slab": {"atoms": 45, "thickness_A": 11.4, "surface_cell": {"a": 7.49, "b": 10.67, "gamma": 90.0}}}, "ground_state": {"method": "r²SCAN", "program": "dft", "energy_above_hull_meV_per_atom": 5, "magnetic_order": "none"}, "run_times": {"this_property": ["The learned potential PET-OMat, first guess at the structure, which DFT may not use (15 atoms): 9 s on 4 vCPUs (Intel Xeon).", "The learned potential PET-OMat, screening and relaxations of candidate slabs, 3 runs (at most 112 atoms): from 2.5 min (1 face) to 4.8 min (12 faces) on 16 vCPUs (AMD EPYC), summing to 10 min.", "r²SCAN relaxation in a fixed cell, 3 runs (cell with vacuum): from 27 s (30 atoms, 25 k-points, 6 steps) to 52 s (45 atoms, 20 k-points, 6 steps) on 16 vCPUs (AMD EPYC), summing to 1.9 min.", "r²SCAN single point, 6 runs: from 19 s (30 atoms, 64 k-points, cell with vacuum) to 1.7 min (45 atoms, 48 k-points, cell with vacuum) on 16 vCPUs (AMD EPYC), summing to 5.8 min.", "Together these used 4.8 vCPU-hours.", "These runs were for 3 cuts of its faces together."]}}